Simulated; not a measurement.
{"formula": "SnTe", "space_group": "Fm-3m", "property": "optical phonons", "units": {"highest phonon at Γ with LO–TO splitting": "cm⁻¹", "LO phonon at Γ": "cm⁻¹", "highest phonon at Γ without LO–TO splitting": "cm⁻¹", "TO phonon at Γ": "cm⁻¹"}, "notes": ["The starting structure is a measured one from the Crystallography Open Database, with 2 atoms in the primitive cell.", "A method without structure_from relaxed the crystal itself. Its time sums all of its runs on this crystal, with any search of magnetic orders. A method with structure_from starts from that ground state, whose runs its time leaves out, and so does one with relaxed_again_from, which then relaxes the crystal by its own method. Runs on elements and free atoms, which many crystals share, are mostly left out too. Machines differ, so like runs' times can differ severalfold. K-points are counted before symmetry."], "caution": "Some of these results are doubtful; see the notes after them.", "calculated": {"learned potentials": [{"method": "PET-MAD, harmonic, on a structure that the potential relaxed and DFT didn't", "program": "the learned potential PET-MAD", "relaxed_again_from": "r²SCAN+rVV10", "calculation": "harmonic phonons in a learned potential", "qualified_as": {"highest phonon at Γ without LO–TO splitting": "too near zero to be told from an imaginary frequency", "TO phonon at Γ": "too near zero to be told from an imaginary frequency"}, "values": {"highest phonon at Γ without LO–TO splitting": 7.1, "TO phonon at Γ": 7.1}, "vCPU_hours": 0.029, "longest_run": "phonopy, phonon spectrum and thermal properties from given force constants (2 atoms): 1 s on 4 vCPUs (Intel Xeon)"}, {"method": "PET-OMAD, harmonic, on a structure that the potential relaxed and DFT didn't", "program": "the learned potential PET-OMAD", "relaxed_again_from": "r²SCAN+rVV10", "calculation": "harmonic phonons in a learned potential", "values": {"highest phonon at Γ without LO–TO splitting": 31.5, "TO phonon at Γ": 31.5}, "vCPU_hours": 0.024, "longest_run": "phonopy, phonon spectrum and thermal properties from given force constants (2 atoms): 1 s on 4 vCPUs (Intel Xeon)"}, {"method": "PET-OMat, harmonic, on a structure that the potential relaxed and DFT didn't", "program": "the learned potential PET-OMat", "relaxed_again_from": "r²SCAN+rVV10", "calculation": "harmonic phonons in a learned potential", "qualified_as": {"highest phonon at Γ without LO–TO splitting": "negative for an imaginary frequency, so the structure is unstable in this method", "TO phonon at Γ": "negative for an imaginary frequency, so the structure is unstable in this method"}, "caution": "Some of these results are doubtful; see the notes after them.", "values": {"highest phonon at Γ without LO–TO splitting": -28.1, "TO phonon at Γ": -28.1}, "vCPU_hours": 0.019, "longest_run": "phonopy, phonon spectrum and thermal properties from given force constants (2 atoms): 1 s on 4 vCPUs (Intel Xeon)", "notes_on_the_results": {"notes": ["Stability: there are imaginary modes at 1 of the 11 wavevectors that were calculated.", "With every imaginary mode, which is 0.1% of all, taken as a real one of the same size, the sums over the zone give a mean frequency of 72 cm⁻¹, a zero-point energy of 13.4 meV per atom, and at 298 K an entropy of 53.3 and a heat capacity of 24.7 J/(K·mol of atoms)."]}}], "the local density approximation": [{"method": "LDA", "program": "our DFT code", "structure_from": "LDA", "calculation": "lattice dynamics at Γ", "values": {"highest phonon at Γ without LO–TO splitting": 34.1, "TO phonon at Γ": 34.1}, "vCPU_hours": 0.077, "longest_run": "Our DFT code, LDA DFPT Γ-point phonons with their ground state (2 atoms, 15×15×15 k-mesh): 69 s on 4 vCPUs (Intel Xeon)"}], "GGAs": [{"method": "AM05", "program": "VASP 6.6.1", "structure_from": "AM05", "calculation": "lattice dynamics at Γ", "values": {"highest phonon at Γ without LO–TO splitting": 21.6, "TO phonon at Γ": 21.6}}, {"method": "BLYP", "program": "our DFT code", "structure_from": "BLYP", "calculation": "the dielectric response", "caution": "Some of these results are doubtful; see the notes after them.", "values": {"highest phonon at Γ with LO–TO splitting": 97.7, "LO phonon at Γ": 97.7}, "vCPU_hours": 0.023, "longest_run": "Our DFT code, BLYP DFPT Γ-point phonons, permittivity and Born charges with their ground state (2 atoms, 8×8×8 k-mesh, 10×10×10 non-uniform k-mesh for the field's response in a reduced basis): 21 s on 4 vCPUs (Intel Xeon)", "notes_on_the_results": {"notes": ["In BLYP, whose gaps are usually too narrow, the least direct gap is only 0.40 eV, so ε∞, which screens the LO–TO splitting, may be too large.", "A vibration at Γ is imaginary, at 67i cm⁻¹, so in BLYP the crystal would distort, unless zero-point motion or heat holds it."]}}, {"method": "BLYP", "program": "our DFT code", "structure_from": "BLYP", "calculation": "lattice dynamics at Γ", "qualified_as": {"highest phonon at Γ without LO–TO splitting": "negative for an imaginary frequency, so the structure is unstable in this method", "TO phonon at Γ": "negative for an imaginary frequency, so the structure is unstable in this method"}, "notes": ["An imaginary frequency means that in BLYP the crystal would distort along that vibration."], "values": {"highest phonon at Γ without LO–TO splitting": -67.5, "TO phonon at Γ": -67.5}, "vCPU_hours": 0.021, "longest_run": "Our DFT code, BLYP DFPT Γ-point phonons with their ground state (2 atoms, 8×8×8 k-mesh): 19 s on 4 vCPUs (Intel Xeon)"}, {"method": "PBE", "program": "our DFT code", "structure_from": "PBE", "calculation": "lattice dynamics at Γ", "qualified_as": {"highest phonon at Γ without LO–TO splitting": "negative for an imaginary frequency, so the structure is unstable in this method", "TO phonon at Γ": "negative for an imaginary frequency, so the structure is unstable in this method"}, "notes": ["An imaginary frequency means that in PBE the crystal would distort along that vibration."], "values": {"highest phonon at Γ without LO–TO splitting": -29.0, "TO phonon at Γ": -29.0}, "vCPU_hours": 0.093, "longest_run": "Our DFT code, PBE DFPT Γ-point phonons with their ground state (2 atoms, 15×15×15 k-mesh): 84 s on 4 vCPUs (Intel Xeon)"}, {"method": "PBEsol", "program": "our DFT code", "structure_from": "PBEsol", "calculation": "lattice dynamics at Γ", "values": {"highest phonon at Γ without LO–TO splitting": 33.3, "TO phonon at Γ": 33.3}, "vCPU_hours": 0.094, "longest_run": "Our DFT code, PBEsol DFPT Γ-point phonons with their ground state (2 atoms, 15×15×15 k-mesh): 85 s on 4 vCPUs (Intel Xeon)"}, {"method": "PBEsol, harmonic, on the crystal relaxed again in that", "program": "our DFT code", "relaxed_again_from": "r²SCAN+rVV10", "calculation": "harmonic phonons", "values": {"highest phonon at Γ without LO–TO splitting": 33.8, "TO phonon at Γ": 33.8}, "vCPU_hours": 1.6, "longest_run": "Our DFT code, PBEsol single point (8 atoms, 1,024 k-points): 79 s on 16 vCPUs (Intel Xeon)"}, {"method": "revPBE", "program": "our DFT code", "structure_from": "revPBE", "calculation": "lattice dynamics at Γ", "qualified_as": {"highest phonon at Γ without LO–TO splitting": "negative for an imaginary frequency, so the structure is unstable in this method", "TO phonon at Γ": "negative for an imaginary frequency, so the structure is unstable in this method"}, "notes": ["An imaginary frequency means that in revPBE the crystal would distort along that vibration."], "values": {"highest phonon at Γ without LO–TO splitting": -55.2, "TO phonon at Γ": -55.2}, "vCPU_hours": 0.0067, "longest_run": "Our DFT code, revPBE DFPT Γ-point phonons with their ground state (2 atoms, 8×8×8 k-mesh): 6 s on 4 vCPUs (Intel Xeon)"}, {"method": "RPBE", "program": "our DFT code", "structure_from": "RPBE", "calculation": "lattice dynamics at Γ", "qualified_as": {"highest phonon at Γ without LO–TO splitting": "negative for an imaginary frequency, so the structure is unstable in this method", "TO phonon at Γ": "negative for an imaginary frequency, so the structure is unstable in this method"}, "notes": ["An imaginary frequency means that in RPBE the crystal would distort along that vibration."], "values": {"highest phonon at Γ without LO–TO splitting": -55.2, "TO phonon at Γ": -55.2}, "vCPU_hours": 0.02, "longest_run": "Our DFT code, RPBE DFPT Γ-point phonons with their ground state (2 atoms, 8×8×8 k-mesh): 18 s on 4 vCPUs (Intel Xeon)"}], "GGAs with dispersion forces": [{"method": "BEEF-vdW", "program": "VASP 6.6.1", "structure_from": "BEEF-vdW", "calculation": "lattice dynamics at Γ", "qualified_as": {"highest phonon at Γ without LO–TO splitting": "negative for an imaginary frequency, so the structure is unstable in this method", "TO phonon at Γ": "negative for an imaginary frequency, so the structure is unstable in this method"}, "values": {"highest phonon at Γ without LO–TO splitting": -58.3, "TO phonon at Γ": -58.3}, "notes_on_the_results": {"notes": ["An imaginary frequency means that in BEEF-vdW the crystal would distort along that vibration."]}}, {"method": "optB86b-vdW", "program": "VASP 6.6.1", "structure_from": "optB86b-vdW", "calculation": "lattice dynamics at Γ", "qualified_as": {"highest phonon at Γ without LO–TO splitting": "too near zero to be told from an imaginary frequency", "TO phonon at Γ": "too near zero to be told from an imaginary frequency"}, "caution": "Some of these results are doubtful; see the notes after them.", "values": {"highest phonon at Γ without LO–TO splitting": 11.7, "TO phonon at Γ": 11.7}}, {"method": "optB88-vdW", "program": "VASP 6.6.1", "structure_from": "optB88-vdW", "calculation": "lattice dynamics at Γ", "qualified_as": {"highest phonon at Γ without LO–TO splitting": "negative for an imaginary frequency, so the structure is unstable in this method", "TO phonon at Γ": "negative for an imaginary frequency, so the structure is unstable in this method"}, "values": {"highest phonon at Γ without LO–TO splitting": -50.5, "TO phonon at Γ": -50.5}, "notes_on_the_results": {"notes": ["An imaginary frequency means that in optB88-vdW the crystal would distort along that vibration."]}}, {"method": "PBE+D3", "program": "our DFT code", "structure_from": "PBE+D3", "calculation": "lattice dynamics at Γ", "values": {"highest phonon at Γ without LO–TO splitting": 35.4, "TO phonon at Γ": 35.4}, "vCPU_hours": 0.071, "longest_run": "Our DFT code, PBE+D3 DFPT Γ-point phonons with their ground state (2 atoms, 15×15×15 k-mesh): 64 s on 4 vCPUs (Intel Xeon)"}, {"method": "rev-vdW-DF2", "program": "VASP 6.6.1", "structure_from": "rev-vdW-DF2", "calculation": "lattice dynamics at Γ", "qualified_as": {"highest phonon at Γ without LO–TO splitting": "negative for an imaginary frequency, though too near zero to be told from a real one", "TO phonon at Γ": "negative for an imaginary frequency, though too near zero to be told from a real one"}, "caution": "Some of these results are doubtful; see the notes after them.", "values": {"highest phonon at Γ without LO–TO splitting": -13.7, "TO phonon at Γ": -13.7}}, {"method": "revPBE+D3", "program": "our DFT code", "structure_from": "revPBE+D3", "calculation": "lattice dynamics at Γ", "values": {"highest phonon at Γ without LO–TO splitting": 48.9, "TO phonon at Γ": 48.9}, "vCPU_hours": 0.024, "longest_run": "Our DFT code, revPBE+D3 DFPT Γ-point phonons with their ground state (2 atoms, 15×15×15 k-mesh): 22 s on 4 vCPUs (Intel Xeon)"}, {"method": "rVV10", "program": "VASP 6.6.1", "structure_from": "rVV10", "calculation": "lattice dynamics at Γ", "qualified_as": {"highest phonon at Γ without LO–TO splitting": "negative for an imaginary frequency, so the structure is unstable in this method", "TO phonon at Γ": "negative for an imaginary frequency, so the structure is unstable in this method"}, "values": {"highest phonon at Γ without LO–TO splitting": -53.3, "TO phonon at Γ": -53.3}, "notes_on_the_results": {"notes": ["An imaginary frequency means that in rVV10 the crystal would distort along that vibration."]}}, {"method": "vdW-DF-cx", "program": "VASP 6.6.1", "structure_from": "vdW-DF-cx", "calculation": "lattice dynamics at Γ", "values": {"highest phonon at Γ without LO–TO splitting": 31.9, "TO phonon at Γ": 31.9}}, {"method": "vdW-DF2", "program": "VASP 6.6.1", "structure_from": "vdW-DF2", "calculation": "lattice dynamics at Γ", "qualified_as": {"highest phonon at Γ without LO–TO splitting": "negative for an imaginary frequency, so the structure is unstable in this method", "TO phonon at Γ": "negative for an imaginary frequency, so the structure is unstable in this method"}, "notes": ["An imaginary frequency means that in vdW-DF2 the crystal would distort along that vibration."], "values": {"highest phonon at Γ without LO–TO splitting": -65.9, "TO phonon at Γ": -65.9}}, {"method": "vdW-DF3-opt2", "program": "VASP 6.6.1", "structure_from": "vdW-DF3-opt2", "calculation": "lattice dynamics at Γ", "qualified_as": {"highest phonon at Γ without LO–TO splitting": "too near zero to be told from an imaginary frequency", "TO phonon at Γ": "too near zero to be told from an imaginary frequency"}, "caution": "Some of these results are doubtful; see the notes after them.", "values": {"highest phonon at Γ without LO–TO splitting": 8.72, "TO phonon at Γ": 8.72}}], "meta-GGAs": [{"method": "LAK", "program": "VASP 6.6.1", "structure_from": "LAK", "calculation": "lattice dynamics at Γ", "qualified_as": {"highest phonon at Γ without LO–TO splitting": "negative for an imaginary frequency, so the structure is unstable in this method", "TO phonon at Γ": "negative for an imaginary frequency, so the structure is unstable in this method"}, "notes": ["An imaginary frequency means that in LAK the crystal would distort along that vibration."], "values": {"highest phonon at Γ without LO–TO splitting": -104, "TO phonon at Γ": -104}}, {"method": "MS2", "program": "VASP 6.6.1", "structure_from": "MS2", "calculation": "lattice dynamics at Γ", "values": {"highest phonon at Γ without LO–TO splitting": 29.2, "TO phonon at Γ": 29.2}}, {"method": "OFR2", "program": "VASP 6.6.1", "structure_from": "OFR2", "calculation": "lattice dynamics at Γ", "qualified_as": {"highest phonon at Γ without LO–TO splitting": "negative for an imaginary frequency, though too near zero to be told from a real one", "TO phonon at Γ": "negative for an imaginary frequency, though too near zero to be told from a real one"}, "caution": "Some of these results are doubtful; see the notes after them.", "values": {"highest phonon at Γ without LO–TO splitting": -15.9, "TO phonon at Γ": -15.9}}, {"method": "r²SCAN", "program": "our DFT code", "structure_from": "r²SCAN", "calculation": "lattice dynamics at Γ", "qualified_as": {"highest phonon at Γ without LO–TO splitting": "negative for an imaginary frequency, so the structure is unstable in this method", "TO phonon at Γ": "negative for an imaginary frequency, so the structure is unstable in this method"}, "notes": ["An imaginary frequency means that in r²SCAN the crystal would distort along that vibration."], "values": {"highest phonon at Γ without LO–TO splitting": -62.7, "TO phonon at Γ": -62.7}, "vCPU_hours": 0.018, "longest_run": "Our DFT code, r²SCAN DFPT Γ-point phonons with their ground state (2 atoms, 8×8×8 k-mesh): 16 s on 4 vCPUs (Intel Xeon)"}, {"method": "r²SCAN+D3", "program": "our DFT code", "structure_from": "r²SCAN+D3", "calculation": "lattice dynamics at Γ", "qualified_as": {"highest phonon at Γ without LO–TO splitting": "negative for an imaginary frequency, so the structure is unstable in this method", "TO phonon at Γ": "negative for an imaginary frequency, so the structure is unstable in this method"}, "notes": ["An imaginary frequency means that in r²SCAN+D3 the crystal would distort along that vibration."], "values": {"highest phonon at Γ without LO–TO splitting": -34.0, "TO phonon at Γ": -34.0}, "vCPU_hours": 0.11, "longest_run": "Our DFT code, r²SCAN+D3 DFPT Γ-point phonons with their ground state (2 atoms, 15×15×15 k-mesh): 25 s on 16 vCPUs (Intel Xeon)"}, {"method": "r²SCAN+D4", "program": "our DFT code", "structure_from": "r²SCAN+D4", "calculation": "lattice dynamics at Γ", "qualified_as": {"highest phonon at Γ without LO–TO splitting": "negative for an imaginary frequency, so the structure is unstable in this method", "TO phonon at Γ": "negative for an imaginary frequency, so the structure is unstable in this method"}, "notes": ["An imaginary frequency means that in r²SCAN+D4 the crystal would distort along that vibration."], "values": {"highest phonon at Γ without LO–TO splitting": -37.6, "TO phonon at Γ": -37.6}, "vCPU_hours": 0.036, "longest_run": "Our DFT code, r²SCAN+D4 finite-difference Γ-point phonons with their ground state (2 atoms, 15×15×15 k-mesh): 8 s on 16 vCPUs (Intel Xeon)"}, {"method": "r²SCAN+rVV10", "program": "our DFT code", "structure_from": "r²SCAN+rVV10", "calculation": "lattice dynamics at Γ", "qualified_as": {"highest phonon at Γ without LO–TO splitting": "negative for an imaginary frequency, so the structure is unstable in this method", "TO phonon at Γ": "negative for an imaginary frequency, so the structure is unstable in this method"}, "notes": ["An imaginary frequency means that in r²SCAN+rVV10 the crystal would distort along that vibration."], "values": {"highest phonon at Γ without LO–TO splitting": -31.5, "TO phonon at Γ": -31.5}, "vCPU_hours": 0.058, "longest_run": "Our DFT code, r²SCAN+rVV10 finite-difference Γ-point phonons with their ground state (2 atoms, 15×15×15 k-mesh): 13 s on 16 vCPUs (Intel Xeon)"}, {"method": "r²SCAN+rVV10, harmonic", "program": "our DFT code", "structure_from": "r²SCAN+rVV10", "calculation": "harmonic phonons", "qualified_as": {"highest phonon at Γ without LO–TO splitting": "negative for an imaginary frequency, though its stability isn't settled", "TO phonon at Γ": "negative for an imaginary frequency, though its stability isn't settled"}, "caution": "Some of these results are doubtful; see the notes after them.", "values": {"highest phonon at Γ without LO–TO splitting": -30.5, "TO phonon at Γ": -30.5}, "vCPU_hours": 4.5, "longest_run": "Our DFT code, r²SCAN+rVV10 single point (8 atoms, 1,024 k-points): 2.4 min on 16 vCPUs (Intel Xeon)", "notes_on_the_results": {"notes": ["The imaginary modes weren't calculated again with more k-points, although too few can make one where the bands are steep.", "Stability: not settled.", "This metal's bands cross so steeply that the k-mesh on which it was relaxed shows a gap. In our test on such a metal, KMo₃Se₃, a strongly imaginary mode vanished with three times the k-points along its chains, so the lowest frequencies here don't count as values.", "With every imaginary mode taken as a real one of the same size, the sums over the zone give a mean frequency of 78 cm⁻¹, a zero-point energy of 14.5 meV per atom, and at 298 K an entropy of 51.0 and a heat capacity of 24.6 J/(K·mol of atoms)."]}}], "hybrid functionals": [{"method": "B3LYP", "program": "our DFT code", "structure_from": "B3LYP", "calculation": "lattice dynamics at Γ", "qualified_as": {"highest phonon at Γ without LO–TO splitting": "negative for an imaginary frequency, so the structure is unstable in this method", "TO phonon at Γ": "negative for an imaginary frequency, so the structure is unstable in this method"}, "notes": ["An imaginary frequency means that in B3LYP the crystal would distort along that vibration."], "values": {"highest phonon at Γ without LO–TO splitting": -79.0, "TO phonon at Γ": -79.0}, "vCPU_hours": 0.45, "longest_run": "Our DFT code, B3LYP DFPT Γ-point phonons with their ground state (2 atoms, 8×8×8 k-mesh): 51 s on 32 vCPUs (Intel Xeon)"}, {"method": "HSE06", "program": "our DFT code", "structure_from": "HSE06", "calculation": "the dielectric response", "caution": "Some of these results are doubtful; see the notes after them.", "values": {"highest phonon at Γ with LO–TO splitting": 116, "LO phonon at Γ": 116}, "vCPU_hours": 1.1, "longest_run": "Our DFT code, HSE06 DFPT permittivity and Born charges with their ground state (2 atoms, 5×5×5 k-mesh, 12×12×12 non-uniform k-mesh for the field's response in a reduced basis, 3×3×3 k-mesh for the exact exchange in that response): 2.2 min on 16 vCPUs (Intel Xeon)", "notes_on_the_results": {"notes": ["A vibration at Γ is imaginary, at 49i cm⁻¹, so in HSE06 the crystal would distort, unless zero-point motion or heat holds it."]}}, {"method": "HSE06", "program": "our DFT code", "structure_from": "HSE06", "calculation": "lattice dynamics at Γ", "qualified_as": {"highest phonon at Γ without LO–TO splitting": "negative for an imaginary frequency, so the structure is unstable in this method", "TO phonon at Γ": "negative for an imaginary frequency, so the structure is unstable in this method"}, "values": {"highest phonon at Γ without LO–TO splitting": -49.3, "TO phonon at Γ": -49.3}, "vCPU_hours": 0.45, "longest_run": "Our DFT code, HSE06 DFPT Γ-point phonons with their ground state (2 atoms, 9×9×9 k-mesh): 51 s on 32 vCPUs (AMD EPYC)", "notes_on_the_results": {"notes": ["An imaginary frequency means that in HSE06 the crystal would distort along that vibration."]}}, {"method": "HSE06+D3", "program": "our DFT code", "structure_from": "HSE06+D3", "calculation": "lattice dynamics at Γ", "qualified_as": {"highest phonon at Γ without LO–TO splitting": "negative for an imaginary frequency, though too near zero to be told from a real one", "TO phonon at Γ": "negative for an imaginary frequency, though too near zero to be told from a real one"}, "caution": "Some of these results are doubtful; see the notes after them.", "values": {"highest phonon at Γ without LO–TO splitting": -14.9, "TO phonon at Γ": -14.9}, "vCPU_hours": 0.41, "longest_run": "Our DFT code, HSE06+D3 DFPT Γ-point phonons with their ground state (2 atoms, 9×9×9 k-mesh): 46 s on 32 vCPUs (AMD EPYC)"}, {"method": "HSEsol", "program": "our DFT code", "structure_from": "HSEsol", "calculation": "the dielectric response", "values": {"highest phonon at Γ with LO–TO splitting": 114, "LO phonon at Γ": 114}, "vCPU_hours": 1.0, "longest_run": "Our DFT code, HSEsol DFPT permittivity and Born charges with their ground state (2 atoms, 5×5×5 k-mesh, 16×16×16 non-uniform k-mesh for the field's response in a reduced basis, 3×3×3 k-mesh for the exact exchange in that response): 2.0 min on 16 vCPUs (Intel Xeon)", "notes_on_the_results": {"notes": ["A vibration at Γ is imaginary, at 42i cm⁻¹, so in HSEsol the crystal would distort, unless zero-point motion or heat holds it."]}}, {"method": "HSEsol", "program": "our DFT code", "structure_from": "HSEsol", "calculation": "lattice dynamics at Γ", "qualified_as": {"highest phonon at Γ without LO–TO splitting": "negative for an imaginary frequency, so the structure is unstable in this method", "TO phonon at Γ": "negative for an imaginary frequency, so the structure is unstable in this method"}, "values": {"highest phonon at Γ without LO–TO splitting": -41.7, "TO phonon at Γ": -41.7}, "vCPU_hours": 0.48, "longest_run": "Our DFT code, HSEsol DFPT Γ-point phonons with their ground state (2 atoms, 9×9×9 k-mesh): 54 s on 32 vCPUs (AMD EPYC)", "notes_on_the_results": {"notes": ["An imaginary frequency means that in HSEsol the crystal would distort along that vibration."]}}, {"method": "PBE0", "program": "our DFT code", "structure_from": "PBE0", "calculation": "lattice dynamics at Γ", "qualified_as": {"highest phonon at Γ without LO–TO splitting": "negative for an imaginary frequency, so the structure is unstable in this method", "TO phonon at Γ": "negative for an imaginary frequency, so the structure is unstable in this method"}, "values": {"highest phonon at Γ without LO–TO splitting": -65.0, "TO phonon at Γ": -65.0}, "vCPU_hours": 0.36, "longest_run": "Our DFT code, PBE0 DFPT Γ-point phonons with their ground state (2 atoms, 8×8×8 k-mesh): 40 s on 32 vCPUs (AMD EPYC)", "notes_on_the_results": {"notes": ["An imaginary frequency means that in PBE0 the crystal would distort along that vibration."]}}, {"method": "r²SCAN0", "program": "our DFT code", "structure_from": "r²SCAN0", "calculation": "lattice dynamics at Γ", "qualified_as": {"highest phonon at Γ without LO–TO splitting": "negative for an imaginary frequency, so the structure is unstable in this method", "TO phonon at Γ": "negative for an imaginary frequency, so the structure is unstable in this method"}, "values": {"highest phonon at Γ without LO–TO splitting": -71.3, "TO phonon at Γ": -71.3}, "vCPU_hours": 0.86, "longest_run": "Our DFT code, r²SCAN0 DFPT Γ-point phonons with their ground state (2 atoms, 9×9×9 k-mesh): 97 s on 32 vCPUs (Intel Xeon)", "notes_on_the_results": {"notes": ["An imaginary frequency means that in r²SCAN0 the crystal would distort along that vibration."]}}, {"method": "r²SCANh", "program": "our DFT code", "structure_from": "r²SCANh", "calculation": "lattice dynamics at Γ", "qualified_as": {"highest phonon at Γ without LO–TO splitting": "negative for an imaginary frequency, so the structure is unstable in this method", "TO phonon at Γ": "negative for an imaginary frequency, so the structure is unstable in this method"}, "values": {"highest phonon at Γ without LO–TO splitting": -66.1, "TO phonon at Γ": -66.1}, "vCPU_hours": 1.1, "longest_run": "Our DFT code, r²SCANh DFPT Γ-point phonons with their ground state (2 atoms, 8×8×8 k-mesh): 2.1 min on 32 vCPUs (Intel Xeon)", "notes_on_the_results": {"notes": ["An imaginary frequency means that in r²SCANh the crystal would distort along that vibration."]}}]}, "without_a_value": [{"methods": ["the dielectric response, on r²SCAN+rVV10 in our DFT code"], "why": "Our set-up doesn't run it: A permittivity needs an insulator, and this crystal has no gap, or almost none. That goes by its ground state in r²SCAN+rVV10, and not by the real crystal."}, {"methods": ["the dielectric response, on HSE06+D3 in our DFT code"], "why": "Our set-up doesn't run it: A permittivity needs an insulator, and this crystal has no gap, or almost none. That goes by its ground state in HSE06+D3, and not by the real crystal."}, {"methods": ["the dielectric response, on PBE0 in our DFT code", "the dielectric response, on B3LYP in our DFT code", "the dielectric response, on r²SCANh in our DFT code", "the dielectric response, on r²SCAN0 in our DFT code"], "why": "It ran, and gave no value of this that we count. Its report says: This tool's values are printed only as calculated, and are too unsure to count as results. The response to a field didn't converge with the k-points of our usual mesh, nor with those of a finer one."}, {"methods": ["the dielectric response, on LDA in our DFT code"], "why": "Our set-up doesn't run it: A permittivity needs an insulator, and this crystal has no gap, or almost none. That goes by its ground state in LDA, and not by the real crystal."}, {"methods": ["the dielectric response, on PBEsol in our DFT code"], "why": "Our set-up doesn't run it: A permittivity needs an insulator, and this crystal has no gap, or almost none. That goes by its ground state in PBEsol, and not by the real crystal."}, {"methods": ["the dielectric response, on RPBE in our DFT code"], "why": "It ran, and gave no value of this that we count. Its report says: This tool's values are printed only as calculated, and are too unsure to count as results. In RPBE the least direct gap is only 0.18 eV, which is under the limit that we set for relying on the response to a field."}, {"methods": ["the dielectric response, on revPBE in our DFT code"], "why": "It ran, and gave no value of this that we count. Its report says: This tool's values are printed only as calculated, and are too unsure to count as results. In revPBE the least direct gap is only 0.14 eV, which is under the limit that we set for relying on the response to a field."}, {"methods": ["the dielectric response, on revPBE+D3 in our DFT code"], "why": "Our set-up doesn't run it: A permittivity needs an insulator, and this crystal has no gap, or almost none. That goes by its ground state in revPBE+D3, and not by the real crystal."}, {"methods": ["the dielectric response, on r²SCAN in our DFT code"], "why": "It ran, and gave no value of this that we count. Its report says: This tool's values are printed only as calculated, and are too unsure to count as results. In r²SCAN the least direct gap is only 0.13 eV, which is under the limit that we set for relying on the response to a field."}, {"methods": ["the dielectric response, on r²SCAN+D3 in our DFT code"], "why": "It ran, and gave no value of this that we count. Its report says: This tool's values are printed only as calculated, and are too unsure to count as results. In r²SCAN+D3 the gap is only 0.07 eV, which is under the limit that we set for relying on the response to a field."}, {"methods": ["the dielectric response, on r²SCAN+D4 in our DFT code"], "why": "It ran, and gave no value of this that we count. Its report says: This tool's values are printed only as calculated, and are too unsure to count as results. In r²SCAN+D4 the gap is only 0.09 eV, which is under the limit that we set for relying on the response to a field."}, {"methods": ["the dielectric response, on PBE in our DFT code"], "why": "It ran, and gave no value of this that we count. Its report says: This tool's values are printed only as calculated, and are too unsure to count as results. In PBE the gap is only 0.05 eV, which is under the limit that we set for relying on the response to a field."}, {"methods": ["the dielectric response, on PBE+D3 in our DFT code"], "why": "Our set-up doesn't run it: A permittivity needs an insulator, and this crystal has no gap, or almost none. That goes by its ground state in PBE+D3, and not by the real crystal."}, {"methods": ["lattice dynamics at Γ, on revTPSS in VASP"], "why": "Our set-up doesn't run it: It has no ground state to start from."}, {"methods": ["lattice dynamics at Γ, on r²SCAN-L in VASP"], "why": "Our set-up doesn't run it: It has no ground state to start from."}], "notes_on_the_results": {"notes_on_several_methods": [{"methods": ["optB86b-vdW", "rev-vdW-DF2", "vdW-DF3-opt2", "OFR2", "HSE06+D3"], "note": "The lowest frequency is too near zero to tell whether the crystal would distort, since for such a vibration a real one under 20 cm⁻¹ can't be told from an imaginary one."}]}}